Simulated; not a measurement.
{"formula": "IrCu5", "space_group": "C2/m", "property": "plasma frequency and Fermi velocity", "method": {"name": "r²SCAN", "program": "The DFT code and BoltzTraP2 26.3.1", "known_error": "In our tests on 28 metals, its plasma frequencies missed the measured ones by 13% in the median and were mostly too high, most of all in the magnets Fe and FeSn, at 1.7 and 2.6 times the measured."}, "notes": ["BoltzTraP2 interpolated the bands from 791 irreducible k-points. The sums over the Fermi surface are at 300 K, without spin–orbit coupling. The plasma frequency is Drude's, unscreened. All electrons are taken to have one mean free path λ, which isn't calculated. Correlations that make electrons heavier are left out.", "These are the figures of the magnetic order that is given, and can change much with that order.", "The remaining notes are on the crystal's structure and ground state.", "The magnetic orders were compared without spin–orbit coupling, which is strong on Ir, and can change which is lowest."], "caution": "The crystal's structure or ground state is in some doubt; see the notes after the results.", "values": {"plasma_frequency_eV": 5.57, "rms_fermi_velocity_1e5_m_per_s": 5.06, "resistivity_times_mean_free_path_1e-16_ohm_m2": 9.32, "lowest_plasma_frequency_eV": 5.06, "highest_plasma_frequency_eV": 6.27, "resistivity_times_mean_free_path_along_best_axis_1e-16_ohm_m2": 7.16, "resistivity_times_mean_free_path_along_worst_axis_1e-16_ohm_m2": 11.6, "spin_polarisation_of_current_percent": 8}, "structure": {"cell": {"a": 11.057, "b": 2.59, "c": 5.194, "beta": 103.55}, "sites": [["Ir", "2a", 0, 0, 0], ["Cu", "2c", 0, 0, 0.5], ["Cu", "4i", 0.3309, 0, 0.6616], ["Cu", "4i", 0.3309, 0, 0.171]], "relaxed_in": "r²SCAN", "starting_structure": "a calculated one from the Alexandria database"}, "ground_state": {"method": "r²SCAN", "program": "dft", "energy_above_hull_meV_per_atom": 51, "magnetic_order": "ferromagnetic", "kind_of_order_is_decided_in_this_method": false}, "notes_on_the_results": {"notes": ["The plasma frequency is 6.27 eV along b, 5.30 at 19° from c and 5.06 at 19° from the normal to the bc plane, with a root mean square of 5.57.", "The resistivity times λ is 7.16 × 10⁻¹⁶ Ω m² along b, 10.4 at 5° from c and 11.6 at 5° from the normal to the bc plane, with a harmonic mean of 9.32.", "The mean plasma frequency is 4.09 eV for the majority spin and 3.78 eV for the minority spin, which add in squares. In these sums the two spins have 0.33 and 0.23 states per eV and atom, with root-mean-square velocities of 4.85 and 5.34 × 10⁵ m/s. With one relaxation time, the current's spin polarisation is 8%, in favour of the majority spin.", "The remaining notes are on the crystal's structure and ground state.", "The magnetic order is undecided, since the lowest states are too close to rank with confidence. DFT often gives a metal weak moments that the real one lacks, so this one's may not be real.", "Spin–orbit coupling takes the ground state's largest spin moment from 0.36 to 0.21 μB."]}, "run_times": {"this_property": ["r²SCAN single point with band energies, 4 runs (6 atoms, 1,280 k-points, spin-polarised): from 21 s (bands at 396 k-points) to 23 s (bands at 395 k-points) on 16 vCPUs (AMD EPYC), summing to 89 s.", "BoltzTraP2, band interpolation and Boltzmann transport, 2 runs (6 atoms): 15 s (9 bands, 262 irreducible k-points) and 17 s (10 bands, 791 irreducible k-points) on 4 vCPUs (Intel Xeon).", "Together these used 26 vCPU-minutes."]}}